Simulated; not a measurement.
{"formula": "InTe", "space_group": "R-3m", "property": "point defect", "of": {"defect": "Se on Te's site"}, "method": {"name": "HSE06 supercell at one k-point, with the atoms held where r²SCAN+rVV10 left them after a search in PBEsol, and corrected for its size", "program": "VASP 6.6.1, with our DFT code for the band gap and the permittivities, and pydefect 0.10.1 for the correction"}, "notes": ["Charges from +2 to −2 were calculated, in a supercell of 48 atoms whose images lie 12.7 Å apart. There, at one mean-value k-point, away from Γ, VASP relaxed 15 defect structures with PBEsol, and then, with r²SCAN+rVV10, the best at each charge that the defect held. A relaxation stops, often at its first step in the second functional, once it is predicted to gain under 4 meV more in the first or 8 meV in the second, and that gain is counted. One that runs out of steps may have up to 50 meV left. The size correction (after Kumagai and Oba) uses a static permittivity of 8.7 to 11.7 by axis.", "An electron that might trap itself beside it wasn't sought. Only the nearest neighbours are listed, so longer bonds may be left out.", "The remaining notes are on the crystal's structure and ground state.", "Without spin–orbit coupling, a narrow gap in r²SCAN+rVV10 of a compound of Sb, Te, Hg or Tl can be too wide as well as too narrow."], "values": {"host_band_gap_eV": 0.96, "stable_charges": [0], "transition_levels": []}, "structure": {"cell": {"a": 4.317, "c": 26.71}, "sites": [["In", "6c", 0, 0, 0.052], ["Te", "6c", 0, 0, 0.2298]], "relaxed_in": "r²SCAN+rVV10", "starting_structure": "a calculated one from the Alexandria database"}, "ground_state": {"method": "r²SCAN+rVV10", "program": "our DFT code", "energy_above_hull_meV_per_atom": 0, "magnetic_order": "none"}, "notes_on_the_results": {"notes": ["VASP then ran HSE06 on one of the defect's structures and on the perfect cell, with the atoms held. Those are the states that were stable in r²SCAN or might become so, and the hybrid hasn't tested any other charge. The valence-band top is the perfect cell's highest level, moved by r²SCAN's step from its k-point to the true top, and the gap of 1.0 eV is HSE06's by our DFT code. These values leave out spin–orbit coupling, which narrows the ground state's gap by 0.10 eV.", "The defect is neutral at every Fermi level, with no level found in the gap. No positive state was found to be stable in the gap. No negative state was found to be stable in the gap.", "Counting from the valence-band top, the study from r²SCAN+rVV10's energies, in the same gap, has no level in the gap.", "At a charge of 0, it has 3 In at 2.69 Å, where Te had 3 In at 2.85 Å."], "on_the_method": {"known_error": "This sort of defect wasn't checked systematically, but donors' levels deeper than 0.1 eV were 0.3 eV from measured ones on average, and anion vacancies' 0.5 eV."}}, "run_times": {"this_property": ["Our DFT code, r²SCAN single point, 2 runs (4 atoms): 5 s (81 k-points) and 7 s (338 k-points) on 4 vCPUs (AMD EPYC).", "Our DFT code, r²SCAN single point with band energies, 2 runs (4 atoms, 196 k-points): 7 s (bands at 9 k-points) and 9 s (bands at 88 k-points) on 4 vCPUs (AMD EPYC).", "Our DFT code, HSE06 single point with band energies (4 atoms, 100 k-points, bands at 2 k-points): 6.8 min on 16 vCPUs (AMD EPYC).", "Our DFT code, r²SCAN single point with band energies (4 atoms, 196 k-points, bands at 4 k-points): 7 s on 4 vCPUs (AMD EPYC).", "Our DFT code, r²SCAN DFPT Γ-point phonons, permittivity and Born charges with their ground state (4 atoms, 338 k-points, further k-points of its own for the field's response): 43 s on 16 vCPUs (AMD EPYC).", "pydefect, finite-size charge corrections, 13 runs: 2 to 3 s each on 4 vCPUs (AMD EPYC), summing to 32 s.", "Its runs, timed or not, include those on the perfect crystal, and the semilocal search for the defect's structures."]}}